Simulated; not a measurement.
{"formula": "CaCuScTe3", "space_group": "Cmcm", "property": "band gap under pressure", "method": {"name": "r²SCAN+rVV10, from cells of slightly less and more volume with the shape and atoms relaxed, at 0 K", "program": "dft", "known_error": "In our tests of r²SCAN on nine mostly stiff crystals without moments, the gap's dE/d ln V was on average 1.0 eV from the measured one and its dE/dP 7 meV per GPa, though a soft crystal's error per GPa can be many times that."}, "notes": ["The remaining notes are on the crystal's structure and ground state.", "r²SCAN+rVV10 puts Cu's and Ag's filled d levels too high, so such a compound's gap is typically 0.6 to 1.1 eV too narrow, and can close.", "With spin–orbit coupling a gap in r²SCAN+rVV10 is usually too narrow, so it needn't be nearer the real one than the gap without."], "caution": "Some of these results are doubtful; see the notes after them.", "values": {"gap_slope_with_pressure_meV_per_GPa": null, "gap_slope_with_log_volume_eV": null, "least_direct_gap_slope_with_log_volume_eV": null, "hydrostatic_bulk_modulus_GPa": 48.2}, "structure": {"cell": {"a": 4.148, "b": 13.95, "c": 10.87}, "sites": [["Ca", "4c", 0, 0.2383, 0.25], ["Cu", "4c", 0, 0.5279, 0.25], ["Sc", "4a", 0, 0, 0], ["Te", "4c", 0, 0.9146, 0.25], ["Te", "8f", 0, 0.3597, 0.5607]], "relaxed_in": "r²SCAN+rVV10", "starting_structure": "a calculated one from the Open Quantum Materials Database"}, "ground_state": {"method": "r²SCAN+rVV10", "program": "dft", "energy_above_hull_meV_per_atom": 21, "band_gap_eV": 0.45, "band_gap_with_spin_orbit_eV": 0.22, "magnetic_order": "none"}, "notes_on_the_results": {"notes": ["With 2% less and more volume (steps of 0.02 in ln V), and the shape and atoms relaxed, the pressure changes by +1.01 and −0.92 GPa, which is a bulk modulus of 48.2 GPa. Each 1% of volume changes a by 0.27%, b by 0.36% and c by 0.37%.", "The r²SCAN+rVV10 gap changes by −31 meV when squeezed and by +22 meV when stretched. Those make no single slope. The squeezed side alone gives a dE/d ln V of 1.57 eV and the stretched side 1.10, and neither counts as a result.", "The least direct gap changes by −22 meV when squeezed and by +13 meV when stretched. Those make no single slope. The squeezed side alone gives a dE/d ln V of 1.11 eV and the stretched side 0.64, and neither counts as a result.", "Its elastic constants didn't settle whether the structure is mechanically stable, and these results are for it with its symmetry kept.", "Spin–orbit coupling more than halves the gap in r²SCAN+rVV10, so these values, which leave it out, may be far off."]}, "run_times": {"this_property": ["r²SCAN+rVV10 relaxation in a fixed cell, 6 runs (12 atoms, 144 k-points): from 15 s (1 step) to 34 s (4 steps) on 16 vCPUs (Intel Xeon), summing to 2.4 min.", "r²SCAN+rVV10 single point with band energies, 3 runs (12 atoms): from 10 s (96 k-points, bands at 31 k-points) to 25 s (80 k-points, bands at 54 k-points) on 16 vCPUs (Intel Xeon), summing to 47 s.", "Together these used 50 vCPU-minutes."]}}